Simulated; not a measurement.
{"formula": "Ca2MnH6", "space_group": "Fm-3m", "property": "lattice thermal conductivity", "of": {"temperature_K": 600}, "method": {"name": "the phonons' Boltzmann equation with three-phonon, four-phonon and isotope scattering but none by spins, and wave-like tunnelling between branches, on forces from r²SCAN", "program": "The DFT code, phono3py 4.13 and FourPhonon 1.3, with our own scripts for the force constants", "known_error": "Our test against measurement left out runs that failed such a check."}, "notes": ["The crystal is taken as perfectly ordered, and any mixing of its elements on one kind of site, as in a solid solution, would usually lower the conductivity, and greatly if their masses differ widely.", "Wavevectors q are in the reciprocal axes of the conventional cell.", "The remaining notes are on the crystal's structure and ground state.", "r²SCAN can choose the wrong magnetic order, or give one to a crystal that really has none."], "caution": "Some of these results are doubtful; see the notes after them.", "structure": {"cell": {"a": 7.077}, "sites": [["Ca", "8c", 0.25, 0.25, 0.25], ["Mn", "4a", 0, 0, 0], ["H", "24e", 0.2331, 0, 0]], "relaxed_in": "r²SCAN", "starting_structure": "a calculated one, made by putting other elements into a structure from the Materials Project or the Crystallography Open Database and relaxing it with the learned potential PET-OMat"}, "values": {"conductivity_W_per_m_K": null}, "ground_state": {"method": "r²SCAN", "program": "dft", "energy_above_hull_meV_per_atom": 0, "magnetic_order": "antiferromagnetic"}, "notes_on_the_results": {"notes": ["The conductivity isn't settled, since the fitted force constants miss the cubic forces by 49.8%, where the limit is 25%. That is a failure of the fit, which in a magnet or a metal can come of the electrons changing their state as the atoms move.", "In displacements as large as thermal motion's at 600 K the cubic forces are 35.3% of the harmonic ones, and we trust force constants of the lattice at rest only up to 30%. Its phonons' widths are on average 36.1% of their frequencies, counting none as over 100%, where we trust this perturbation theory only up to 8%. Without four-phonon scattering, whose calculated rates are unsure once they are so high, the mean width would be 10.6%. The solution itself came to 3.12 W/(m K), as a mean over directions. That and the figures below may be far off, and count as no values. In our tests, crystals that were too anharmonic mostly came out at 0.4 to 0.9 times their measured conductivities, but CuI at 4 times. The force constants were fitted to the forces in 28 randomly displaced supercells, with Born charges found by perturbation theory with PBEsol+U, on the crystal as relaxed in that, with a U of 3.9 eV on Mn.", "The forces are those of the antiferromagnetic state that was calculated, at 0 K. Its spins then have less symmetry than the crystal, so the fit averages the force constants over their domains, and misses the harmonic forces by 11.9%. Heat that the spins carry is left out, and so is their scattering of phonons. That scattering would lower the lattice's part, above all where the spins are disordered. In our test at 300 K, MnF₂, MnO and MnTe, and NiO and Fe₂O₃ with a U, came out at 0.7 to 1.4 times their measured conductivities, but Cr₂O₃ at 3.4 times.", "The heat capacity is 3.18 MJ/(m³ K). In displacements as large as classical thermal motion's, the cubic forces are 35% of the harmonic ones. The strongest bonds set that figure, which says little of a loosely held atom. Over all the modes, most of which carry little heat, the phonons' widths are on average 36.1% of their frequencies, and would be 10.6% without four-phonon scattering. Four-phonon collisions make 24% of the scattering of those that carry the heat.", "Half of the heat is carried by phonons below 115 cm⁻¹, and nine tenths below 196, in a spectrum that reaches 1660 and whose widest gap runs from 852 to 1531. Half is carried by free paths of over 5.1 nm, in modes that hold 2.7% of the heat capacity. Half is carried by phonons that are faster than 3.5 km/s, and half by those that live longer than 1.3 ps. These medians follow whichever modes still carry the heat, so more scattering can raise them.", "By frequency, 14% of the heat is carried below 50 cm⁻¹, and from there, in steps of 25 cm⁻¹, the shares are 14, 14, 17, 13, 12, 7 and 5%, with 5% above 225. By branch, counted from the lowest at each wavevector, the first 6 carry 21, 24, 35, 7, 3 and 3%, and the other 21 together 7%.", "These are the 8 modes with the largest shares of the heat on this mesh of 1,331 wavevectors, each with its number of equivalent wavevectors, its frequency, speed and lifetime, and their joint share: branch 3 at q = (1/11, 1/11, 1/11), ×8, 44 cm⁻¹, 5.9 km/s, 4.8 ps, 3.4%; branch 3 at q = (3/11, 1/11, 1/11), ×24, 86 cm⁻¹, 6.0 km/s, 2.1 ps, 3.3%; branch 3 at q = (2/11, 2/11, 0), ×12, 73 cm⁻¹, 6.0 km/s, 3.0 ps, 2.5%; branch 3 at q = (2/11, 0, 0), ×6, 53 cm⁻¹, 6.2 km/s, 4.5 ps, 2.4%; branch 3 at q = (5/11, 3/11, 1/11), ×48, 147 cm⁻¹, 5.0 km/s, 1.2 ps, 2.3%; branch 2 at q = (1/11, 1/11, 1/11), ×8, 26 cm⁻¹, 3.6 km/s, 8.9 ps, 2.3%; branch 1 at q = (1/11, 1/11, 1/11), ×8, 26 cm⁻¹, 3.6 km/s, 8.9 ps, 2.3%; branch 3 at q = (3/11, 3/11, 1/11), ×24, 110 cm⁻¹, 5.6 km/s, 1.6 ps, 1.9%. The modes nearest Γ also stand for the longer waves that the mesh misses, so their shares, and those of the lowest frequencies, depend on the mesh. The four-phonon rates are sampled at random, so the lifetime and share of a mode that is scattered mostly that way can be far off.", "It would be 34% higher without four-phonon scattering, the same with one isotope of each element, and 1% lower by relaxation times, which treat every collision as resisting the flow. Tunnelling between modes gives 19% of it, or 0.59 W/(m K), which is left out of the shares of the heat above. Our own correction for the longest sound waves, which phono3py's mesh samples poorly, gives 6% of the conductivity. In grains of 100 nm, whose walls scatter every phonon, it is 2.92 W/(m K), or 94% as much. That includes 0.59 W/(m K) of tunnelling, which was calculated again with the walls' scattering added to the modes' widths. Of the heat in those grains, tunnelling aside, half is carried below 118 cm⁻¹ and nine tenths below 201, and the lowest three branches carry 79%. Tunnelling isn't calculated again for the mean values without four-phonon scattering and with one isotope of each element, but is held at 0.59 W/(m K).", "By the fitted force constants, the lowest optical mode at Γ is 204 cm⁻¹, with 100% of its kinetic energy on Ca; and the lowest mode of the waves that double the cell, at L, is 130 cm⁻¹, moving the atoms mostly across the wavevector, with 50% of its kinetic energy on Mn and 46% on Ca. A mode can be low because its atoms are heavy, so these shares needn't show which atom is held most loosely.", "At 600 K its phonons are strongly damped. Heat then also shifts their frequencies, which is left out, and can change the value by a third or more. The widths and the four-phonon share may be too high, and the conductivity too low, since the crystal has stiff bonds, with phonons up to 1660 cm⁻¹, and where such bonds swing, as in a molecular ion, this method can overstate four-phonon scattering. Hydrogen's zero-point motion is large, and its effect on the force constants is left out. In our test, r²SCAN gave LiH 1.5 times its measured conductivity, and NaH 3 times a pressed pellet's.", "Its harmonic spectrum, by frozen waves, isn't settled, since shifts of the atoms by about 0.003 Å changed the energy or the moments by more than harmonic forces allow. So its stability isn't known, and the same may have spoilt the numbers here.", "The remaining notes are on the crystal's structure and ground state.", "In its magnetic order, a distortion strains the crystal by up to 2.1% and shifts atoms by up to 0.04 Å, which is averaged out in the structure that is given.", "Without a U, the gap in r²SCAN of a compound with moments on an open d shell can be several times too narrow."]}, "run_times": {"this_property": ["Drawing of randomly displaced supercells: 1 s on 4 vCPUs (Intel Xeon).", "r²SCAN single point, 32 runs (spin-polarised): from 23 s (54 atoms, 12 k-points) to 2.1 min (90 atoms, 18 k-points) on 16 vCPUs, summing to 32 min.", "PBEsol+U single point, 5 runs (18 atoms, spin-polarised): from 4 s (36 k-points, light settings) to 7 s (216 k-points) on 4 vCPUs (AMD EPYC), summing to 29 s.", "PBEsol+U search for the lowest filling of the orbitals, 2 runs (18 atoms, 18 k-points, spin-polarised, light settings): 3 to 4 s each on 4 vCPUs (AMD EPYC).", "PBEsol+U relaxation (18 atoms, 64 k-points, spin-polarised, 6 steps): 22 s on 4 vCPUs (Intel Xeon).", "PBEsol+U single point with band energies (18 atoms, 216 k-points, bands at 58 k-points, spin-polarised): 7 s on 16 vCPUs (AMD EPYC).", "PBEsol+U single point with band energies (18 atoms, 216 k-points, bands at 12 k-points, spin-polarised): 10 s on 4 vCPUs (AMD EPYC).", "PBEsol+U DFPT permittivity and Born charges with their ground state (18 atoms, 96 k-points, further k-points of its own for the field's response, spin-polarised): 25 s on 16 vCPUs (Intel Xeon).", "phono3py and FourPhonon, phonon Boltzmann transport with three-phonon scattering and randomly sampled four-phonon processes, after a fit of force constants to given forces (9 atoms, 1,331 three-phonon q-points): 62 s on 16 vCPUs (AMD EPYC).", "Together these used 9.0 vCPU-hours."]}}